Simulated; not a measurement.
{"property": "migration barrier of a dopant or an impurity", "host": "GaSb", "host_structure": "zinc-blende", "guest": "Ta", "defect": "interstitial Ta", "charge": 2, "unpaired_electrons": 3, "choice_of_charge": "A rough first look in r²SCAN tried the charges +2, +1 and 0. This one was taken as the lowest of those over part of the gap. It needn't be the stable one at a given Fermi level.", "definition": "The highest point of the lowest path that was found on which the guest can travel without end in at least one direction, counted from the defect's lowest form (a form is a relaxed local minimum), at a fixed charge and spin. As for diffusion in equilibrium, the path needn't pass through that form, though a guest that starts there has to get out of it first. The guest may take a host atom's site while that atom stays beside it (within 3.3 Å for the lowest form, unless the path has a lower one, and about 4.7 Å on the way, or 0.3 Å more in the larger cell). It leaves out the energy to form the defect, and any trapping at others.", "method": "Plane-wave PAW DFT in our DFT code, on the host's r²SCAN lattice, with the supercell fixed and all atoms free. Forms were relaxed from many starts and joined by climbing-image elastic bands, in r²SCAN at 420 eV, in 64 sites with 2×2×2 k-points. The search then went on from its low forms and hops in 128 sites with one mean-value k-point. In all it took 107 relaxations and 45 bands in r²SCAN. r²SCAN's barrier is from single points on the deciding structures, at 520 eV with 2×2×2 k-points. HSE06's adds to each of those the change from r²SCAN to HSE06 in the 64-site cell, where both relaxed the forms and the bands. HSE06 had no search of its own. The number of unpaired electrons was held, and a path on which it changes could be lower. A charged cell has a uniform background, and no correction, which would nearly cancel in a barrier. There is no zero-point, thermal, spin–orbit or added dispersion term.", "known_errors": "Against measured barriers of interstitials, r²SCAN missed 13 in covalent semiconductors, mostly silicon, by 0.11 eV on average (at worst 0.75 too low); 5 of H, Li and He in TiO₂, SnO₂ and In₂O₃ by 0.42 eV on average (at worst 1.15 too low); and 10 loosely measured ones, most in nitrides, by 0.43 eV on average (at worst 1.15 too low). HSE06 did about as well. None was of a halogen or in HfO₂, ZrO₂ or Al₂O₃, and a measured barrier can include trapping or be along a harder direction. The search can miss a lower form or path. A second one, with other random starts and twice the effort, moved 3 of 97 barriers by over 0.1 eV. VASP, on the same structures, came within 0.02 eV of 18 r²SCAN barriers of closed-shell defects in hosts with a gap, on average, and 0.11 at worst.", "doubts": ["Some of these results are doubtful; see the notes after them."], "migration_barrier_eV": {"r2SCAN": 1.47, "HSE06": null}, "r2SCAN_barrier_is_for_travel": "in all three dimensions", "why_null": {"HSE06": "Its elastic band in the smaller cell didn't converge to a saddle."}, "directions": {"about": "These are r²SCAN's as relaxed, and those by extent count from form A. Directions and planes are in the conventional cell, and stand for their equivalents, which together may span more dimensions than one path does. All but the lowest had a lighter search, and so are upper bounds.", "r2SCAN_barriers_by_extent_of_travel_eV": {"in all three dimensions": 1.49}}, "path": {"about": "Structures and energies here are r²SCAN's as relaxed, before the final single points, and energies count from form A. A letter stands for all of a form's copies by symmetry, and a hop may be taken either way. Up to five of the lowest forms are listed, with those on the path. Other atoms than those named may lie well off their sites.", "forms": {"A": {"r2SCAN_energy_eV": 0.0, "is": "Ta between the sites. Nearest to the guest are 4 Ga at 2.76 Å and 6 Sb at 3.09 to 3.10 Å."}, "B": {"r2SCAN_energy_eV": 0.64, "is": "Ta on a site of Ga, with a displaced Ga atom 2.6 Å from it. Nearest to the guest are 1 Ga at 2.64 Å and 4 Sb at 2.74 to 2.75 Å."}, "C": {"r2SCAN_energy_eV": 1.09, "is": "Ta between the sites. Nearest to the guest are 4 Sb at 2.77 to 2.79 Å and 6 Ga at 3.09 to 3.14 Å."}, "D": {"r2SCAN_energy_eV": 1.12, "is": "Ta between the sites. Nearest to the guest are 1 Ga at 2.67 Å, 4 Sb at 2.72 to 2.88 Å and 4 Ga at 3.12 to 3.16 Å."}, "E": {"r2SCAN_energy_eV": 1.19, "is": "Ta between the sites. Nearest to the guest are 3 Sb at 2.75 to 2.79 Å, 3 Ga at 2.78 to 2.80 Å and 1 Sb at 3.00 Å."}}, "hops": [{"hop": 1, "between": ["A", "E"], "largest_moves": "Ta by 2.2 Å", "r2SCAN_energies_along_it_eV": [0.0, 1.49, 1.34, 1.24, 1.23, 1.23], "is_the_highest": true, "its_moments_or_occupations_change_on_the_way": true}, {"hop": 2, "between": ["C", "E"], "largest_moves": "Ta by 0.5 Å", "r2SCAN_energies_along_it_eV": [1.1, 1.17, 1.14, 1.22, 1.23]}], "a_sequence_of_hops_that_repeats": [1, 2, 2, 1], "at_the_highest_saddle": "Nearest to the guest are 3 Ga at 2.69 to 2.73 Å and 3 Sb at 2.75 to 2.76 Å."}, "other_spins_with_energies_over_this_lowest_form": [{"unpaired_electrons": 1, "lowest_form_eV": {"r2SCAN_in_the_smaller_cell": 0.27}, "top_of_its_path_eV": {"r2SCAN_in_the_smaller_cell": 1.64}}], "r2SCAN_as_relaxed_by_sites_in_the_supercell_eV": {"64": 1.48, "128": 1.49, "64, for the larger cell's form and saddle": 1.48}, "structures": {"about": "The cells are the host's r²SCAN ones. The atoms are those within 4.5 Å of the guest, in Å from it, as r²SCAN relaxed them. The saddle needn't lie beside the lowest form.", "space_group": "F-43m (216)", "conventional_cell_ang": [[6.132, 0.0, 0.0], [0.0, 6.132, 0.0], [0.0, 0.0, 6.132]], "supercell_ang": [[0.0, 12.265, 12.265], [12.265, 0.0, 12.265], [12.265, 12.265, 0.0]], "lowest_form": ["Ta 0.00 0.00 0.00", "Ga -1.59 -1.60 -1.59", "Ga 1.60 1.59 -1.59", "Ga -1.59 1.59 1.60", "Ga 1.60 -1.59 1.59", "Sb 0.00 0.00 -3.09", "Sb 0.00 3.10 0.00", "Sb 0.00 -3.10 0.00", "Sb 0.00 0.00 3.10", "Sb -3.10 0.00 0.00", "Sb 3.10 0.00 0.00"], "highest_saddle": ["Ta 0.00 0.00 0.00", "Ga 0.99 2.31 -0.95", "Ga -2.32 -1.01 -0.99", "Ga 1.00 -0.99 2.34", "Sb -0.57 0.53 -2.64", "Sb -0.55 -2.64 0.56", "Sb 2.65 0.52 0.60", "Ga -2.09 2.06 2.11", "Sb -3.71 0.58 0.61", "Sb -0.61 3.70 0.62", "Sb -0.60 0.58 3.74", "Sb 2.51 -2.52 -2.49", "Ga 1.02 -1.03 -4.09", "Ga 4.11 -1.05 -0.98", "Ga 1.02 -4.13 -1.00"]}, "notes_on_the_results": {"doubts": ["The search reached its limit of time before it had tried every likely hop, so a lower path is likelier than usual.", "The lowest form's or the saddle's largest moves, in the smaller cell and then in HSE06, add up to over 0.8 Å, so HSE06's value is less sure."]}, "warnings_in_any_run_including_those_set_aside": {"cutoff_below_recommended": "The cutoff of 420 eV is below the recommended 500 eV.", "changed_orbitals": "An atom's p, d or f electrons moved to other orbitals or atoms between two SCF runs.", "neb_electronic_states": "The barrier may be based on energies from two different electronic states.", "neb_end_point": "The last end point is at least 0.079 eV higher than another geometry on the same side of the energy maximum, so the barrier from this end point is underestimated.", "lost_moment": "An atom or the cell lost its initial magnetic moment.", "changed_spin": "The magnetic moment of an atom or the cell changed by 0.2 Bohr magnetons between two SCF runs.", "barrier_in_doubt": "The path is highest at an end point, so it has no barrier, to the accuracy of force_tolerance."}, "run_times": ["a first look at one charge, with several r²SCAN relaxations side by side, in our DFT code (65 atoms): 3,945 s on 16 vCPUs (AMD EPYC).", "a stretch of the search, which is many r²SCAN relaxations and elastic bands, in our DFT code, 12 runs (65 to 129 atoms): 2,152 to 9,953 s each on 32 vCPUs (AMD EPYC).", "r²SCAN single point, in our DFT code, 6 runs (65 atoms): 69 to 187 s each on 16 vCPUs (AMD EPYC).", "r²SCAN single point, at the higher cutoff and on the finer mesh, in our DFT code, 2 runs (129 atoms): 428 to 637 s each on 16 vCPUs (AMD EPYC).", "relaxations in r²SCAN and then in HSE06, in our DFT code (65 atoms): 762 s on 16 vCPUs (AMD EPYC).", "elastic bands in r²SCAN and then in HSE06, with their ends' relaxations, in our DFT code, 2 runs (65 atoms): 1,691 to 5,123 s each on 32 vCPUs (AMD EPYC, Intel Xeon).", "HSE06 single point, in our DFT code (65 atoms): 929 s on 16 vCPUs (AMD EPYC)."]}